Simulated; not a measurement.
{"formula": "SrNi2Cu3", "space_group": "P6/mmm", "property": "Bader charges", "method": {"name": "r²SCAN, with Bader's analysis of the density", "program": "our DFT code", "known_error": "In our tests on over 100 crystals, our DFT code's and VASP's mean charges of an element differed by 0.01 e in the median, and by about 0.3 e at most, in perchlorates, where our DFT code's match a calculation with all the electrons."}, "notes": ["A Bader charge is not an oxidation state: in a salt it's usually smaller, and in an alloy it also counts how the atoms share the space.", "Our own script averages the atoms' charges, and gives any maximum of the density on a bond between two like atoms of a non-metal or metalloid to those atoms.", "Electrons between the atoms, as in an electride, count as an atom's unless the density has a maximum there."], "values": {"mean_charges_e": {"Sr": 1.31, "Ni": -0.3, "Cu": -0.24}, "mean_basin_volumes_Å3": {"Sr": 16.8, "Ni": 14.0, "Cu": 14.7}}, "structure": {"cell": {"a": 5.105, "c": 3.945}, "sites": [["Sr", "1a", 0, 0, 0], ["Ni", "2c", "1/3", "2/3", 0], ["Cu", "3g", 0.5, 0, 0.5]], "relaxed_in": "r²SCAN", "starting_structure": "a calculated one from the Open Quantum Materials Database"}, "ground_state": {"method": "r²SCAN", "program": "our DFT code", "energy_above_hull_meV_per_atom": 37, "magnetic_order": "none"}, "run_times": {"this_property": ["Our DFT code, r²SCAN single point with Bader charges (6 atoms, 1,300 k-points): 19 s on 4 vCPUs (AMD EPYC)."]}}